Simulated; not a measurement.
{"formula": "Fe2Pt8Zn", "space_group": "C2/m", "property": "magnetocrystalline anisotropy and orbital moments", "method": {"name": "r²SCAN with spin–orbit coupling, in the projected form, by second variation, summed by tetrahedra", "program": "dft", "known_error": "On 20 ferromagnetic metals in our tests, given their measured structures and orders, it had the measured easy direction for 16 and the anisotropy constant within a factor of two for 10, but another order can reverse its sign. r²SCAN has no unique form for spins that can tilt. On 60 random magnets with small cells, in the DFT code but with smearing, older PAW data and coarser k-meshes, the spin–orbit part in its multicollinear form, which we trust less, differed from the projected form's by a median of 21%, and had the other sign for 6. In the projected form, second variation came within 10% of self-consistent runs for 56 of the 58 of those that had both."}, "notes": ["The anisotropy field is 2K/M, the magnetic hardness is √(K/μ₀M²), and the bound on the energy product is for a coercivity as large as that field.", "With so heavy an element, second variation can be a third off a self-consistent result.", "The anisotropy is for 0 K, and includes the dipolar energy. We haven't tested the orbital moments against measurements.", "An element's sites are numbered as they come in the structure.", "The remaining notes are on the crystal's structure and ground state.", "r²SCAN puts the magnetic metals Cr, Fe and Co too low in energy beside many of their compounds, so one that has been made can seem unstable, most of all where that element is among its competing phases.", "r²SCAN can give a metal moments that are too large, or that the real one lacks, and can choose the wrong order."], "structure": {"cell": {"a": 13.86, "b": 3.927, "c": 6.182, "beta": 105.85}, "sites": [["Fe", "4i", 0.2742, 0, 0.3513], ["Pt", "4i", 0.0992, 0, 0.46], ["Pt", "4i", 0.1803, 0, 0.9192], ["Pt", "4i", 0.357, 0, 0.8004], ["Pt", "4i", 0.4537, 0, 0.2731], ["Zn", "2a", 0, 0, 0]], "relaxed_in": "r²SCAN", "starting_structure": "a calculated one from the Alexandria database"}, "values": {"anisotropy_constant_MJ_per_m3": 1.79, "anisotropy_energy_meV_per_magnetic_atom": 0.9, "easy_axis": "b", "hard_axis": "[1 0 0.70]", "direction_is_clear_of_the_k_point_error": true, "anisotropy_field_T": 7.1, "magnetic_hardness_parameter": 2.36, "bound_on_the_energy_product_kJ_per_m3": 80, "spin_magnetisation_T": 0.63, "orbital_moments_μB": {"spins along b": {"Fe": 0.059, "Pt1": 0.076, "Pt2": 0.056, "Pt3": 0.061, "Pt4": 0.047}, "spins along [−0.02 0 1]": {"Fe": 0.07, "Pt1": 0.069, "Pt2": 0.047, "Pt3": 0.045, "Pt4": 0.047}}}, "ground_state": {"method": "r²SCAN", "program": "dft", "energy_above_hull_meV_per_atom": 55, "magnetic_order": "ferromagnetic"}, "notes_on_the_results": {"notes": ["Spin–orbit coupling is added to the collinear state by second variation. In r²SCAN the spin moments within atomic spheres are Fe 3.45, Pt1 0.34, Pt2 0.26, Pt3 0.30, Pt4 0.22 μB. The magnetic atoms are taken to be those of Fe.", "The easiest direction is b. Spins along [−0.02 0 1] cost 0.90 meV per magnetic atom more, and along [1 0 0.70], the hardest, 2.02. The barrier between the first two is K = 1.79 MJ/m³, to within about 0.18 from the k-points and how they are summed.", "In meV per magnetic atom, the energy along [−0.02 0 1] less that along b is made of +1.07 from spin–orbit coupling in second variation with smearing, −0.19 from removing the smearing and +0.01 from the dipolar fields between the atoms (without a sample's shape). Half the change in each element's spin–orbit energy is Fe −0.01, Pt +1.43, Zn +0.00. That splits what two elements cause together equally between them, and would add up to the first part if second order were exact.", "Orbital moments are means over a site's atoms, projected on orthogonalised (Löwdin) atomic orbitals, in second variation, and positive where parallel to the atom's spin.", "The dipolar part is summed over the spin density of the run without spin–orbit coupling. It leaves out each atom's field on itself, taking an atom to be all the points that lie nearest to it.", "In its projected form, r²SCAN sees the spin density only along the direction that is being tested, so a tilt of the spins away from that direction has no exchange field.", "The finest k-mesh has 7,290 points. The directions' energies are summed on it by tetrahedra, which have no smearing but converge more slowly with the k-mesh. The density, the spin and orbital moments and the elements' shares have a Gaussian smearing of 0.1 eV. The PAW data and the cutoff, of 627 eV, are the defaults of the DFT code."]}, "run_times": {"this_property": ["r²SCAN single point (11 atoms, 270 k-points, spin-polarised): 37 s on 8 vCPUs (Intel Xeon).", "NumPy and SciPy, dipolar sum over the spin density: 6 s on 8 vCPUs (Intel Xeon).", "r²SCAN single point with force-theorem magnetic anisotropy, continued from the converged state, 2 runs (11 atoms, 270 k-points, spin-polarised): 7.0 min (2,160-point k-mesh for the non-self-consistent bands) and 19 min (7,290-point k-mesh for the non-self-consistent bands) on 8 vCPUs (Intel Xeon).", "Together these used 3.5 vCPU-hours."]}}